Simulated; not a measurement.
{"material": "amorphous Ge₃₁Sb₃₁Se₃₈", "family": "infrared chalcogenide glasses", "design": {"base": "Ge", "second": "Sb", "second_percent": 31, "third": "Se", "third_percent": 38, "fourth": null, "fourth_percent": 0}, "nominal_atomic_percent": {"Ge": 31.0, "Sb": 31.0, "Se": 38.0}, "method": "One cell of this glass, which learned potentials quenched from the melt and DFT then relaxed. One cell's values scatter about the glass's. The melts were cooled under a load, which was chosen to bring six trial glasses near their measured densities. So fast a quench leaves more disorder than a real glass has, and the composition may really crystallise or unmix. VASP then calculated the cells in r²SCAN+rVV10 at one k-point, without spin. A learned potential proposes how the ions follow a strain or a field, and directions in which it slides are pinned. That can leave one cell's modulus a fifth too high. The moduli are Voigt's averages, an upper bound. Neighbours are counted within 0.4 Å of the sum of their covalent radii but not across four-membered rings, and their means are over the atoms. The mean bond length averages each kind of bond's median. The formation energy is from the elements' crystals and molecules, with no correction. The electrons' responses are plain r²SCAN's. The spectrum is of independent electrons on a finer mesh, with the empty bands raised by HSE06's shift. Tauc's line is fitted where α is 100,000 to 400,000 per cm. The index is at 1550 nm, from that spectrum alone. The index leaves out the defects' absorption, below the Tauc gap or under 0.25 eV in r²SCAN. A nearly gapless cell's index can be a fifth from the others'.", "check_against_measurements": {"summary": "Against measurements on chalcogenide films and glasses, this method's mean error, and its root-mean-square error in a change, were: density 3% low and 4% (32 cases, and 1 with no value); Young's modulus 14% low and 20% (32 cases); index 7% high and 11% (18 cases); dielectric constant κ 4% high and 24% (8 cases, and 2 with no value); Tauc gap 22% low and 29% (27 cases). Over amorphous materials of all sorts, they were 1% high and 2% for 50 bond lengths, and 1% high and 13% for 53 coordination numbers. Between like materials the Tauc gap did no better than predicting no change. There were too few cases to judge dielectric constant κ. No formation energy or thermal conductivity was compared.", "properties": {"density": {"bar": "met", "least_change_taken_as_resolved": "10%"}, "Young's modulus": {"bar": "missed, with an error in a change of 20%, against a bar of 13% and 44% for predicting no change", "least_change_taken_as_resolved": "22%"}, "refractive index": {"bar": "missed, with an error in a change of 11%, against a bar of 3.5% and 22% for predicting no change", "least_change_taken_as_resolved": "13%"}, "mean bond length": {"bar": "missed, with an error in a change of 2.7% among films, against a bar of 2% and 22% for predicting no change", "least_change_taken_as_resolved": "4%"}, "mean coordination number": {"bar": "missed, with an error in a change of 13% (15% among films), against a bar of 10% and 69% for predicting no change", "least_change_taken_as_resolved": "17%"}}, "failed": {"Tauc gap, between like materials": "an error in a change of 29%, against a bar of 9% and 24% for predicting no change"}}, "atoms_in_the_cell": {"Ge": 32, "Sb": 32, "Se": 39}, "density_g_per_cm3": 5.217, "youngs_modulus_gpa": 30.753, "mean_coordination": 2.932, "mean_bond_length_angstrom": 2.59, "formation_energy_ev_per_atom": -0.049, "static_dielectric_constant": 24.454, "refractive_index": 4.533, "tauc_gap_ev": 0.493, "bulk_modulus_gpa": 20.348, "shear_modulus_gpa": 12.32, "electronic_dielectric_constant": 16.513, "hse06_gap_between_levels_at_gamma_ev": 0.725, "failures": [], "structure_from_the_learned_potential": {"cubic_cell_side_angstrom": 14.28, "positions_angstrom": {"Ge": [[2.672, 2.825, 4.303], [3.953, 14.269, 2.263], [9.833, 12.017, 9.66], [7.527, 13.473, 1.847], [10.049, 1.676, 3.279], [4.766, 10.313, 5.132], [6.887, 4.986, 12.116], [9.338, 1.409, 9.859], [12.25, 6.324, 6.884], [0.588, 10.825, 6.436], [7.452, 10.938, 7.278], [4.157, 9.969, 7.59], [13.184, 7.0, 12.676], [7.246, 11.298, 12.723], [1.363, 4.134, 5.967], [1.15, 9.273, 2.895], [3.907, 1.383, 0.152], [11.825, 13.319, 10.291], [4.729, 3.575, 0.869], [0.416, 13.994, 0.138], [3.249, 3.998, 11.53], [6.153, 9.064, 11.436], [0.925, 13.952, 4.007], [5.848, 5.79, 8.637], [5.192, 7.776, 7.21], [0.931, 10.168, 13.725], [1.48, 7.286, 8.189], [4.187, 2.694, 8.247], [1.678, 6.605, 5.846], [4.004, 0.78, 4.651], [10.169, 4.14, 3.461], [9.882, 3.123, 6.711]], "Sb": [[6.331, 1.562, 5.697], [13.925, 7.626, 4.332], [9.013, 6.126, 2.126], [11.627, 8.601, 9.578], [13.936, 4.553, 0.641], [0.828, 0.761, 6.827], [1.565, 3.198, 8.492], [10.646, 12.452, 1.066], [8.599, 13.65, 13.721], [5.824, 10.933, 9.407], [12.208, 0.524, 1.926], [6.33, 6.787, 2.875], [10.235, 8.482, 3.152], [12.025, 2.421, 11.972], [5.532, 0.573, 12.504], [3.176, 11.994, 10.987], [3.483, 8.651, 11.361], [13.399, 2.83, 5.147], [4.762, 12.182, 13.393], [2.243, 11.207, 4.419], [13.231, 12.861, 7.082], [1.747, 9.894, 8.671], [7.404, 1.659, 2.896], [3.347, 6.163, 9.785], [3.259, 0.566, 10.735], [9.002, 6.613, 13.596], [3.182, 13.461, 6.661], [7.383, 9.361, 3.719], [10.223, 9.241, 0.355], [6.423, 7.83, 0.093], [3.41, 9.257, 14.214], [5.103, 0.224, 8.49]], "Se": [[11.71, 3.241, 0.141], [9.771, 11.593, 7.314], [2.415, 7.623, 1.684], [3.826, 4.444, 2.903], [9.631, 10.008, 10.85], [11.998, 14.09, 12.533], [11.544, 1.032, 9.022], [10.219, 7.227, 7.949], [8.947, 4.846, 5.41], [3.932, 7.193, 5.181], [9.183, 12.461, 3.244], [12.995, 9.459, 5.878], [1.997, 12.962, 1.747], [12.906, 13.157, 3.826], [4.554, 5.347, 13.433], [7.133, 3.352, 0.927], [8.102, 13.647, 10.104], [12.434, 4.793, 3.542], [13.875, 10.391, 1.385], [5.434, 3.358, 10.384], [1.666, 1.704, 13.656], [7.117, 6.942, 10.508], [0.764, 2.053, 2.959], [6.361, 12.278, 5.656], [8.241, 2.925, 8.413], [7.438, 8.607, 6.323], [13.728, 6.397, 8.966], [11.221, 6.703, 11.372], [12.009, 3.843, 7.508], [13.788, 12.286, 9.596], [12.75, 6.91, 0.722], [5.442, 12.379, 2.232], [5.125, 3.81, 6.335], [9.452, 2.643, 11.881], [0.896, 12.279, 12.548], [10.001, 1.019, 5.591], [0.322, 5.105, 12.412], [7.702, 10.135, 0.607], [14.008, 9.075, 11.93]]}}, "structure_relaxed_by_dft": {"cubic_cell_side_angstrom": 14.359, "positions_angstrom": {"Ge": [[2.774, 2.863, 4.242], [3.988, 14.304, 2.248], [9.903, 12.113, 9.77], [7.511, 13.626, 2.204], [9.884, 1.653, 3.351], [4.77, 10.361, 5.117], [6.588, 4.834, 12.414], [9.453, 1.454, 9.894], [12.379, 6.382, 7.002], [0.595, 10.847, 6.461], [7.509, 10.942, 7.354], [4.17, 10.052, 7.594], [13.245, 7.064, 12.74], [7.431, 11.574, 12.779], [1.417, 4.131, 5.927], [1.18, 9.228, 2.925], [3.956, 1.402, 0.166], [11.936, 13.38, 10.361], [4.742, 3.643, 0.779], [0.413, 14.156, 0.164], [3.169, 3.886, 11.378], [6.267, 9.146, 11.45], [0.951, 13.906, 3.952], [5.842, 5.856, 8.75], [5.144, 7.827, 7.318], [0.947, 10.204, 13.851], [1.51, 7.313, 8.267], [4.339, 2.679, 8.201], [1.736, 6.607, 5.943], [4.106, 0.799, 4.639], [10.191, 4.115, 3.45], [10.023, 3.178, 6.76]], "Sb": [[6.504, 1.323, 5.747], [14.034, 7.586, 4.435], [9.025, 6.122, 2.144], [11.658, 8.774, 9.634], [13.96, 4.576, 0.662], [0.904, 0.762, 6.756], [1.649, 3.102, 8.415], [10.669, 12.618, 1.159], [8.475, 13.867, 14.109], [5.851, 11.014, 9.433], [12.151, 0.583, 2.135], [6.366, 6.868, 2.84], [10.265, 8.496, 3.142], [12.117, 2.379, 12.086], [5.442, 0.643, 12.439], [3.146, 12.009, 11.128], [3.549, 8.811, 11.433], [13.529, 2.836, 5.029], [4.848, 12.331, 13.455], [2.245, 11.226, 4.408], [13.36, 12.951, 7.145], [1.769, 9.942, 8.706], [7.173, 1.804, 3.007], [3.358, 6.313, 9.948], [3.129, 0.537, 10.739], [9.074, 6.6, 13.688], [3.248, 13.517, 6.631], [7.438, 9.397, 3.784], [10.255, 9.15, 0.277], [6.478, 7.902, 0.025], [3.491, 9.364, 14.303], [5.077, 0.148, 8.587]], "Se": [[11.761, 3.19, 0.18], [9.828, 11.606, 7.435], [2.482, 7.652, 1.638], [3.924, 4.506, 2.866], [9.615, 10.097, 10.956], [11.983, 14.101, 12.621], [11.667, 1.041, 9.102], [10.321, 7.35, 7.976], [9.074, 4.886, 5.434], [3.97, 7.14, 5.245], [9.26, 12.443, 3.375], [13.043, 9.57, 5.761], [1.981, 13.036, 1.725], [12.983, 13.146, 3.877], [4.216, 5.293, 13.385], [7.096, 3.705, 0.413], [8.205, 13.771, 10.211], [12.472, 4.827, 3.489], [13.963, 10.378, 1.435], [5.476, 3.369, 10.391], [1.695, 1.774, 13.805], [7.081, 6.975, 10.609], [0.813, 2.095, 2.942], [6.482, 12.269, 5.66], [8.326, 2.934, 8.421], [7.462, 8.61, 6.382], [13.797, 6.515, 9.092], [11.283, 6.853, 11.414], [12.132, 3.889, 7.592], [13.95, 12.397, 9.65], [12.716, 6.927, 0.7], [5.454, 12.384, 2.295], [5.416, 3.681, 6.301], [9.576, 2.732, 11.897], [0.892, 12.333, 12.67], [10.222, 1.073, 5.657], [0.211, 5.107, 12.476], [7.776, 10.199, 0.537], [14.139, 9.124, 12.008]]}}, "run_times": ["melt and quench on a learned NEP in LAMMPS, and an anneal on PET-MAD-S 1.6, 6 runs (97 to 103 atoms): 1,110 to 1,207 s each on 4 vCPUs (AMD EPYC).", "r²SCAN+rVV10 relaxation in VASP, 6 runs (97 to 103 atoms): 480 to 1,191 s each on 16 vCPUs (AMD EPYC, Intel Xeon).", "r²SCAN response to a field in VASP, 4 runs (97 to 103 atoms): 1,460 to 3,499 s each on 16 vCPUs (AMD EPYC, Intel Xeon).", "r²SCAN+rVV10 force constants in VASP, 4 runs (97 to 103 atoms): 322 to 504 s each on 16 vCPUs (Intel Xeon).", "r²SCAN+rVV10 elastic constants in VASP, 6 runs (97 to 103 atoms): 605 to 1,240 s each on 16 vCPUs (AMD EPYC, Intel Xeon).", "HSE06 levels in VASP, 4 runs (97 to 103 atoms): 158 to 250 s each on 16 vCPUs (AMD EPYC, Intel Xeon).", "r²SCAN optical spectrum in VASP, 4 runs (97 to 103 atoms): 410 to 705 s each on 16 vCPUs (AMD EPYC, Intel Xeon)."]}